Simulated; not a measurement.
{"formula": "Rh2Pd3Pt3", "space_group": "Immm", "property": "magnetic ordering temperature, exchange couplings and magnons", "method": {"name": "r²SCAN linear response, with a classical Monte Carlo", "program": "The DFT code and UppASD 6.0.2"}, "notes": ["The spins are turned slightly, with all the electrons free to relax, and the energy is mapped on E = −Σ J e·e over pairs of unit vectors, so a positive J favours parallel spins.", "The Curie–Weiss temperature is much rougher than an ordering temperature, and can have the wrong sign where couplings compete.", "A coupling's neighbours are the number of such pairs that an atom of its first site has, on average.", "An element's sites are numbered as they come in the structure.", "The values leave out spin–orbit coupling.", "The remaining notes are on the crystal's structure and ground state.", "The magnetic orders were compared without spin–orbit coupling, which is strong on Rh, and can change which is lowest.", "r²SCAN can give a metal moments that are too large, or that the real one lacks, and can choose the wrong order."], "caution": "Some of these results are doubtful; see the notes after them.", "values": {"curie_temperature_K": 543, "mean_field_temperature_K": 804, "curie_weiss_temperature_K": 747, "model_keeps_the_order": true, "magnon_bandwidth_meV": 1010, "spin_wave_stiffness_meV_Å2": 676, "exchange_stiffness_pJ_per_m": 11, "mean_spins_with_what_they_induce_μB": {"Rh": 1.17, "Pd1": 0.27, "Pd2": 0.42, "Pt1": 0.27, "Pt2": 0.44}, "chief_couplings": [{"pair": "Rh–Pt2", "distance_Å": 2.72, "neighbours": 2, "J_meV": 18.8}, {"pair": "Rh–Pt2", "distance_Å": 2.74, "neighbours": 2, "J_meV": 25.6}, {"pair": "Rh–Pd2", "distance_Å": 2.73, "neighbours": 4, "J_meV": 17.0}, {"pair": "Rh–Rh", "distance_Å": 2.75, "neighbours": 4, "J_meV": 34.8}, {"pair": "Pd1–Pt1", "distance_Å": 2.75, "neighbours": 4, "J_meV": 5.1}, {"pair": "Pd2–Pt2", "distance_Å": 2.75, "neighbours": 4, "J_meV": 12.0}, {"pair": "Pt1–Pt2", "distance_Å": 2.79, "neighbours": 4, "J_meV": 5.6}, {"pair": "Pd1–Pt2", "distance_Å": 2.8, "neighbours": 4, "J_meV": 5.1}, {"pair": "Pd2–Pt1", "distance_Å": 2.8, "neighbours": 2, "J_meV": 5.4}]}, "structure": {"cell": {"a": 3.872, "b": 3.915, "c": 15.676}, "sites": [["Rh", "4i", 0, 0, 0.2502], ["Pd", "2a", 0, 0, 0], ["Pd", "4j", 0.5, 0, 0.1278], ["Pt", "2c", 0.5, 0.5, 0], ["Pt", "4j", 0.5, 0, 0.372]], "relaxed_in": "r²SCAN", "starting_structure": "a calculated one from the Alexandria database"}, "ground_state": {"method": "r²SCAN", "program": "dft", "energy_above_hull_meV_per_atom": 19, "magnetic_order": "ferromagnetic"}, "notes_on_the_results": {"notes": ["In this calculation it is a metal.", "All of one atom's couplings add up to: Rh +286, Pd1 +67.0, Pd2 +166, Pt1 +59.2, Pt2 +166 meV. The model fades them out between 12 and 24 Å, and each sum is of the faded ones, though the chief couplings are given whole.", "In the model this order is stable against every small turn, so no spiral, canting or other order lies lower.", "Near its ordering temperature its more weakly coupled spins have lost most of their order, which loosens the ties among the rest. So that temperature is from a second Monte Carlo, on a larger sample that is shaped for the stiffness left there. It is only an estimate, and may be the temperature at which the order spreads across one of that sample's layers. Moments this small change their size as they turn, which the model leaves out, so the temperatures may be wrong by a factor of two or more.", "The magnons are from linear spin-wave theory without anisotropy. Their stiffness is the geometric mean of three principal values that run from 610 to 750 meV Å². The higher magnons would be broadened by the electrons' spin flips. The model holds these small moments at a fixed size, so its magnons may be far off.", "The response is on a k-mesh of 1,125 points, with a smearing of 0.1 eV.", "A metal's distant couplings converge slowly. In our test on 142 metals of up to 16 atoms, by the force theorem, a k-mesh 1.5 times as fine, with the couplings faded out by 36 Å, changed the mean-field temperature by a median 1%. It changed those stiffnesses and magnon speeds that we would give as values by a median 3%, and one in ten by over 14%, and it reversed the order's stability against small turns in 9 of the metals."]}, "run_times": {"this_property": ["r²SCAN single point (8 atoms, 147 k-points, spin-polarised, light settings): 9 s on 4 vCPUs (AMD EPYC).", "r²SCAN single point with exchange couplings (8 atoms, 1,125 k-points, spin-polarised): 25 min on 16 vCPUs (Intel Xeon).", "UppASD, classical Heisenberg Monte Carlo temperature scan with the model's ground state and spin waves (8 spins and 15,736 couplings per cell, supercells of some thousands of spins): 13 min on 4 vCPUs (AMD EPYC).", "UppASD, classical Heisenberg Monte Carlo temperature scan on a larger sample (a supercell of some tens of thousands of spins): 34 min on 16 vCPUs (AMD EPYC).", "Together these used 17 vCPU-hours."]}}